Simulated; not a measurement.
{"fragment": "Ni(CO)4", "formula": "NiC4O4", "covered_by": "I*, 6 in the cell, or 5.2 a nm²", "face": "NiSi₂(111)", "about": "Part of a network of reactions for the thermal atomic layer deposition of NiSi2 on itself. The slab was cut from the crystal at rev-vdW-DF2's lattice (a = 5.437 Å), and is 10.9 Å thick, with its lowest 50% of atoms held and Si outermost. In rev-vdW-DF2 it had the lowest surface energy of 18 endings of 9 low-index faces that aren't polar, each in its smallest cell, at chemical potentials midway between those of the film's equilibria with its two neighbouring solids. In rev-vdW-DF2's tests of this slab with Cl, CO and an adatom, a finer k-mesh than the energies' moved an energy of adsorption by up to 0.02 eV (2.5%), a wider cell (where the site was the same) by 0.009 eV (1.1%), and more held layers by 0.01 eV (1.2%), where the percentages are of those energies' mean size.", "method": "Plane-wave PAW DFT in our DFT code. rev-vdW-DF2 made the structures and vibrations, from starts that learned potentials proposed, and r²SCAN+rVV10, optB88-vdW and RPBE are single points on those structures. optB88-vdW is close kin to rev-vdW-DF2, so their agreement shows little. RPBE has no dispersion, so it binds large fragments too weakly, to the slab and to each other. A star marks what is adsorbed. Energies are electronic, with no zero-point energy unless they say so. PET-MAD ran with D3 dispersion. The slab is Ni36Si72, with its lowest 54 atoms held, in a cell of 1.15 nm² by 32.5 Å, with a dipole correction. Its k-mesh is 2×2 shifted for structures and 3×3 shifted for energies, which are extrapolated from a Gaussian smearing of 0.2 eV. Each energy had a search for lower electronic states. rev-vdW-DF2's also tested for a magnet, and the other methods have spin only where it found one. In a bond or a structure the slab's atoms are marked (s) and the layer's (l), and z is from the slab's highest atom under the layer alone. Atoms count as bonded within 1.22 times the sum of their covalent radii plus 0.1 Å, and hollows of different stacking aren't told apart. Wavenumbers are with the slab held still, so by the reduced mass the stretch of a bond to one of its atoms is too low, by up to about half where that atom is much the lighter. The layer is held still too, so the stretch of a heavy atom's bond to one of its light atoms can be several times too low. The layer's copies are spectators, and whatever the equation names is added to them. Every structure has that same count, which stay whole on the slab but are arranged anew, and its energy is taken against the layer alone, as its own search arranged it, which needn't be the lowest way. What is added can squeeze the spectators into the rest of a small cell, which can cost more than on a wide face at this coverage. Only a metal atom that is added, bare or in a complex, may bond to spectators, and not if one of its ligands is their like. Any other bond to one counts as another species, and so as another step. Whether such a layer would form, or last at a process's temperature, isn't tested here.", "the_layer_alone_in_rev-vdW-DF2": {"copies_by_their_bonds": {"I to 1 Si": 6}}, "known_errors": ["Against 9 binding energies of H, O and small molecules on Ru, Rh and Ir, derived from measurements, the mean absolute error was 0.33 eV (29% of the mean size) in rev-vdW-DF2, 0.49 (43%) in r²SCAN+rVV10, 0.33 (29%) in optB88-vdW and 0.29 (25%) in RPBE. In rev-vdW-DF2, all of them were too strong. RPBE's error is mostly that of NH₃ and two alkanes, which it binds too weakly or not at all. In rev-vdW-DF2, 7 differences between them of over 0.2 eV (0.61 on average) were 25% off, and 100% had the right sign. So rev-vdW-DF2 missed our pass mark (0.2 eV and 25%, with differences under 50% off and 85% right in sign). Trends between faces are barely tested. No measured case had a halogen, a precursor or a large ligand, or was on Mo or a compound.", "In all 26 whole reactions that were checked against tabulated enthalpies (of metal halides, carbonyls and RuO₄), all four methods put the way from the gaseous precursor to the film too far uphill, by a mean 1.6 to 1.9 eV a molecule (47% to 57% of the mean size). Their spread doesn't show this error, and how it's shared among the steps is unknown.", "That check is of clean faces. Among spectators only two values were checked, water's binding among O on Ru and CO's barrier to burning among O on Rh (with 0.44 of a layer, against the measured 0.5), and the mean absolute error was 0.18 eV (20% of the mean size) in rev-vdW-DF2, 0.33 (37%) in r²SCAN+rVV10, 0.18 (21%) in optB88-vdW and 0.27 (30%) in RPBE. These are too few for a pass.", "A lower arrangement may exist. A fragment that is no step's reactant has seldom had such a start.", "Of 161 random states and tops on covered faces, a search twice as long from another seed found one lower by over 0.1 eV for 29 (18%), by 1.12 eV at most, and only a higher one for 25. It found one for 1 of the 2 that had none.", "In 14 random cases with no spin in the narrower cells, VASP's r²SCAN+rVV10 gave the saddles' heights over their two ends within 0.008 eV of this program's on average (1.0% of their mean size), and 0.04 eV at worst."], "search": "The learned potential PET-MAD relaxed 56 starts, and then 32 changes to the lowest. The starts brought the free molecule down onto the layer or into a hole in it, or took its poses from the clean face, so a lower form may lie behind a barrier. Another learned potential relaxed the lowest again. DFT relaxed 3 of the proposed structures.", "reaction": "Ni(CO)4(g) → Ni(CO)4*", "its_energy_eV": {"covered": {"rev-vdW-DF2": -0.34, "r²SCAN+rVV10": -0.43, "optB88-vdW": -0.5, "RPBE": 0.31, "range": "0.81 eV, 205% of their mean size (0.16 eV without RPBE)", "signs": "differ, but only by RPBE's"}, "clean": {"rev-vdW-DF2": -0.37, "r²SCAN+rVV10": -0.43, "optB88-vdW": -0.5, "RPBE": 0.2}}, "rise_from_the_clean_face_eV": {"rev-vdW-DF2": 0.03, "r²SCAN+rVV10": 0.0, "optB88-vdW": -0.01, "RPBE": 0.11, "range": "0.12 eV, of values near zero (0.04 eV without RPBE)", "signs": "too near zero to tell"}, "in_rev-vdW-DF2": {"bonded": "it lies clear of the slab", "bonded_on_the_clean_face": "no bond to the slab", "bonds_to_the_slab_Å": "none, and the nearest contact is 3.71 Å", "own_bonds_Å": {"Ni1–C2": 1.81, "C2–O3": 1.15, "Ni1–C4": 1.81, "C4–O5": 1.15, "Ni1–C6": 1.81, "C6–O7": 1.15, "Ni1–C8": 1.81, "C8–O9": 1.15}, "bader_charge_e": -0.05, "bader_charges_e": {"Ni1": 0.58, "C2": 0.96, "O3": -1.11, "C4": 0.96, "O5": -1.13, "C6": 0.96, "O7": -1.11, "C8": 0.96, "O9": -1.13}, "work_function_eV": {"the_layer_alone": 5.11, "with_it": 5.17}, "wavenumbers_cm-1": "9 15 24 27 35 42 59 73 75 89 98 280 281 283 400 452 454 456 471 472 472 476 476 2021 2028 2035 2097", "to_the_nearest_spectators_Å": ["O9–I(l) 3.64", "O5–I(l) 3.64", "O9–I(l) 3.66"], "structure_Å": "Ni1 0.00 0.00 5.34; C2 -1.25 0.73 6.42; O3 -2.05 1.20 7.10; C4 -0.77 -1.28 4.31; O5 -1.26 -2.10 3.67; C6 1.33 -0.75 6.31; O7 2.18 -1.23 6.90; C8 0.70 1.29 4.27; O9 1.16 2.10 3.60; I(l) -0.83 4.91 2.43; I(l) -4.67 -1.77 2.43; I(l) 4.62 1.77 2.47"}, "run_times": ["a search for a fragment's layers with the learned potential PET-MAD (119 atoms): 1,634 s on 16 vCPUs (AMD EPYC).", "anneals by molecular dynamics, and relaxations with a learned potential, and not DFT (114 atoms): 97 s on one shared H100.", "relaxations with a learned potential, and not DFT, 2 runs (114 to 123 atoms): 1 to 2 s each on one shared H100.", "rev-vdW-DF2 relaxation of a slab in our DFT code, 7 runs (114 to 123 atoms): 87 to 491 s each on 16 vCPUs (AMD EPYC, Intel Xeon).", "rev-vdW-DF2 single point on a slab in our DFT code, with a search for lower electronic states, 4 runs (114 to 123 atoms): 45 to 648 s each on 16 vCPUs (AMD EPYC, Intel Xeon).", "a search for a fragment's poses with the learned potential PET-MAD (117 atoms): 2,075 s on 16 vCPUs (Intel Xeon).", "a search for a fragment's poses among spectators with the learned potential PET-MAD (123 atoms): 559 s on 16 vCPUs (Intel Xeon).", "r²SCAN+rVV10 single point on a slab in our DFT code, with a search for lower electronic states, 2 runs (114 to 123 atoms): 331 to 520 s each on 16 vCPUs (AMD EPYC, Intel Xeon).", "optB88-vdW single point on a slab in our DFT code, with a search for lower electronic states, 2 runs (114 to 123 atoms): 81 to 342 s each on 16 vCPUs (AMD EPYC, Intel Xeon).", "RPBE single point on a slab in our DFT code, with a search for lower electronic states, 2 runs (114 to 123 atoms): 66 to 106 s each on 16 vCPUs (AMD EPYC, Intel Xeon).", "rev-vdW-DF2 force constants of an adsorbate by finite differences in our DFT code, 2 runs (123 atoms): 1,062 to 1,847 s each on 16 vCPUs (Intel Xeon)."]}